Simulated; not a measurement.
{"formula": "CsCu3S2", "space_group": "P-3m1", "property": "dielectric response", "method": {"name": "r²SCAN perturbation theory for the field, and r²SCAN+rVV10 finite displacements for the vibrations, at 0 K", "program": "dft", "known_error": "In our tests against measurements, in r²SCAN, electronic permittivities over 5, in transition metals' compounds, were typically 16% too high (12 crystals), and static ones under 20 in those compounds were 13% off (10, mostly measured at room temperature)."}, "notes": ["Our six compounds of Cu had electronic permittivities 15 to 38% too high.", "The indices and the reflectance, at normal incidence, hold well below the gap and above the vibrations, and the polarisability is by Clausius and Mossotti's relation. A single permittivity is a mean over directions, and the single index and the reflectance follow from the mean electronic permittivity. The principal indices are listed lowest first, and the birefringence is their spread.", "Tensors have x along a and y in the plane of a and b, and a Born tensor is that of the atom at its site's listed position, with a row for each direction of the field.", "The listed frequencies are harmonic, at Γ and transverse, with each degenerate set given once. Stability away from Γ wasn't calculated.", "The remaining notes are on the crystal's structure and ground state.", "r²SCAN+rVV10 puts Cu's and Ag's filled d levels too high, so such a compound's gap is typically 0.6 to 1.1 eV too narrow, and can close."], "values": {"static_permittivity": 6.46, "electronic_permittivity": 5.01, "ionic_permittivity": 1.45, "refractive_index": 2.24, "principal_refractive_indices": [1.885, 2.397, 2.397], "birefringence": 0.512, "reflectance_below_the_gap": 0.146, "electronic_polarisability_Å3_per_formula_unit": 21.5, "static_permittivity_tensor": [[6.99, 0, 0], [0, 6.99, 0], [0, 0, 5.4]], "electronic_permittivity_tensor": [[5.74, 0, 0], [0, 5.74, 0], [0, 0, 3.55]], "born_charges_e": [{"site": "Cs", "mean": 1.36, "tensor": [[1.27, 0, 0], [0, 1.27, 0], [0, 0, 1.56]]}, {"site": "Cu", "mean": 0.34, "tensor": [[0.08, 0, 0], [0, 0.76, 0.4], [0, 0.25, 0.17]]}, {"site": "S", "mean": -1.19, "tensor": [[-1.26, 0, 0], [0, -1.26, 0], [0, 0, -1.04]]}], "infrared_active_frequencies_cm-1": [66, 69, 98, 132, 155, 355, 435], "permittivity_that_each_adds": [0.29, 0.55, 0.22, 0.15, 0.03, 0.17, 0.03], "other_optical_frequencies_cm-1": [75, 258, 365], "highest_polar_longitudinal_frequency_cm-1": 441}, "structure": {"cell": {"a": 5.278, "c": 6.517}, "sites": [["Cs", "1a", 0, 0, 0], ["Cu", "3f", 0.5, 0, 0.5], ["S", "2d", "1/3", "2/3", 0.2657]], "relaxed_in": "r²SCAN+rVV10", "starting_structure": "a calculated one from the Materials Project"}, "ground_state": {"method": "r²SCAN+rVV10", "program": "dft", "energy_above_hull_meV_per_atom": 15, "magnetic_order": "none"}, "notes_on_the_results": {"notes": ["Of the 1.45 that the ions add to the mean permittivity, 0.55 comes from the vibration at 69 cm⁻¹ (kinetic energy 65% Cs and 29% Cu), 0.29 from that at 66 cm⁻¹ (58% Cs and 41% Cu) and 0.22 from that at 98 cm⁻¹ (86% Cu). The polar vibrations' mean frequency, weighted by what each adds and taken over inverse squares, is 82 cm⁻¹.", "The lowest optical vibration's kinetic energy is 58% Cs and 41% Cu, and the highest one's 57% S and 43% Cu.", "The structure's symmetry forbids piezoelectricity."]}, "run_times": {"this_property": ["r²SCAN+rVV10 finite-difference Γ-point phonons with their ground state (6 atoms, 100 k-points): 16 s on 16 vCPUs (AMD EPYC).", "r²SCAN DFPT permittivity and Born charges with their ground state (6 atoms, 100 k-points, further k-points of its own for the field's response): 31 s on 4 vCPUs (AMD EPYC 9R45).", "Together these used 6.3 vCPU-minutes."]}}